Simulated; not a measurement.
{"series": "Ions by the loss of X from InEtX2, in the gas", "what_changes": "the ligand X", "about": "These values are gathered from the members' own records, and the series may have further members that aren't given here. A pair of members is compared in the methods that have both. The methods disagree on it if two put it in opposite orders, each by more than any stated margin, and it's otherwise too close to tell if one is within that margin. Signs are counted likewise. A percentage is null where the mean size is within the margin. Agreement between methods doesn't show that they're right.", "quantities": [{"quantity": "the threshold at 0 K of dissociative attachment, with the electron on what is lost, in eV", "methods_and_checks": ["A threshold is the least energy that an electron has to bring for the parts at rest, with no barrier or resonance calculated, and a negative one means that the step gives out energy. Single points in PySCF, in a triple-zeta basis with diffuse functions (quadruple zeta for CCSD(T)), on ωB97X-D3(BJ) structures, with a shared spin–orbit shift and, unless the value is vertical, zero-point energy. A member may never have been made. Each ion has the lowest form that any start reached. Other isomers weren't searched for, and may lie lower. Thresholds of attachment aren't checked against measurements."], "members": [{"member": "e⁻ + InH2Et → InHEt + H⁻ (X = H)", "ωB97M-V": 2.28, "PBE0-D3(BJ)": 2.29, "r²SCAN-D4": 2.2, "B2GP-PLYP-D3(BJ)": 2.4, "CCSD(T)": 2.29}, {"member": "e⁻ + InMe2Et → InMeEt + CH3⁻ (X = Me)", "ωB97M-V": 2.66, "PBE0-D3(BJ)": 2.65, "r²SCAN-D4": 2.52, "B2GP-PLYP-D3(BJ)": 2.65, "CCSD(T)": 2.64}, {"member": "e⁻ + InEtCl2 → InEtCl + Cl⁻ (X = Cl)", "ωB97M-V": 0.35, "PBE0-D3(BJ)": 0.3, "r²SCAN-D4": 0.25, "B2GP-PLYP-D3(BJ)": 0.32, "CCSD(T)": 0.37}], "agreement": {"margin": 0.05, "all methods": {"on_each_member's_sign": {"agree": 3, "disagree": 0}, "on_each_pair's_order": {"agree": 3, "disagree": 0}}, "PBE0-D3(BJ) against ωB97M-V": {"on_each_member's_sign": {"agree": 3, "disagree": 0}, "on_each_pair's_order": {"agree": 3, "disagree": 0}, "mean_difference": -0.0167, "mean_absolute_difference_as_percent_of_the_mean_size": 1.3, "mean_absolute_difference_in_changes_between_members_as_percent_of_their_mean_size": 2.6}, "r²SCAN-D4 against ωB97M-V": {"on_each_member's_sign": {"agree": 3, "disagree": 0}, "on_each_pair's_order": {"agree": 3, "disagree": 0}, "mean_difference": -0.107, "mean_absolute_difference_as_percent_of_the_mean_size": 6.0, "mean_absolute_difference_in_changes_between_members_as_percent_of_their_mean_size": 2.6}, "B2GP-PLYP-D3(BJ) against ωB97M-V": {"on_each_member's_sign": {"agree": 3, "disagree": 0}, "on_each_pair's_order": {"agree": 3, "disagree": 0}, "mean_difference": 0.0267, "mean_absolute_difference_as_percent_of_the_mean_size": 3.0, "mean_absolute_difference_in_changes_between_members_as_percent_of_their_mean_size": 6.5}, "CCSD(T) against ωB97M-V": {"on_each_member's_sign": {"agree": 3, "disagree": 0}, "on_each_pair's_order": {"agree": 3, "disagree": 0}, "mean_difference": 0.00333, "mean_absolute_difference_as_percent_of_the_mean_size": 0.9, "mean_absolute_difference_in_changes_between_members_as_percent_of_their_mean_size": 1.7}}}, {"quantity": "the threshold at 0 K of dissociative ionisation, in eV", "methods_and_checks": ["A threshold is the least energy that an electron has to bring for the parts at rest, with no barrier or resonance calculated, and a negative one means that the step gives out energy. Single points in PySCF, in a triple-zeta basis with diffuse functions (quadruple zeta for CCSD(T)), on ωB97X-D3(BJ) structures, with a shared spin–orbit shift and, unless the value is vertical, zero-point energy. A member may never have been made. Each ion has the lowest form that any start reached. Other isomers weren't searched for, and may lie lower. The check that follows covers only the members that are marked as within it. On 16 measured thresholds of dissociative ionisation (of halomethanes, three hydrides and three carbonyls), ωB97M-V is off by a mean of 0.25 eV (2.1%), which passes the limit of 3% that was set beforehand, as do its trends."], "members": [{"member": "e⁻ + InH2Et → InHEt⁺ + H + 2 e⁻ (X = H)", "ωB97M-V": 9.16, "PBE0-D3(BJ)": 9.0, "r²SCAN-D4": 9.1, "B2GP-PLYP-D3(BJ)": 9.0, "CCSD(T)": 9.15}, {"member": "e⁻ + InMe2Et → InMeEt⁺ + CH3 + 2 e⁻ (X = Me)", "ωB97M-V": 8.46, "PBE0-D3(BJ)": 8.3, "r²SCAN-D4": 8.21, "B2GP-PLYP-D3(BJ)": 8.31, "CCSD(T)": 8.47}, {"member": "e⁻ + InEtCl2 → InEtCl⁺ + Cl + 2 e⁻ (X = Cl)", "ωB97M-V": 10.75, "PBE0-D3(BJ)": 10.66, "r²SCAN-D4": 10.74, "B2GP-PLYP-D3(BJ)": 10.65, "CCSD(T)": 10.75}], "agreement": {"margin": 0.05, "all methods": {"on_each_member's_sign": {"agree": 3, "disagree": 0}, "on_each_pair's_order": {"agree": 3, "disagree": 0}}, "PBE0-D3(BJ) against ωB97M-V": {"on_each_member's_sign": {"agree": 3, "disagree": 0}, "on_each_pair's_order": {"agree": 3, "disagree": 0}, "mean_difference": -0.137, "mean_absolute_difference_as_percent_of_the_mean_size": 1.4, "mean_absolute_difference_in_changes_between_members_as_percent_of_their_mean_size": 3.1}, "r²SCAN-D4 against ωB97M-V": {"on_each_member's_sign": {"agree": 3, "disagree": 0}, "on_each_pair's_order": {"agree": 3, "disagree": 0}, "mean_difference": -0.107, "mean_absolute_difference_as_percent_of_the_mean_size": 1.1, "mean_absolute_difference_in_changes_between_members_as_percent_of_their_mean_size": 10.5}, "B2GP-PLYP-D3(BJ) against ωB97M-V": {"on_each_member's_sign": {"agree": 3, "disagree": 0}, "on_each_pair's_order": {"agree": 3, "disagree": 0}, "mean_difference": -0.137, "mean_absolute_difference_as_percent_of_the_mean_size": 1.4, "mean_absolute_difference_in_changes_between_members_as_percent_of_their_mean_size": 2.6}, "CCSD(T) against ωB97M-V": {"on_each_member's_sign": {"agree": 3, "disagree": 0}, "on_each_pair's_order": {"agree": 3, "disagree": 0}, "mean_difference": 0.0, "mean_absolute_difference_as_percent_of_the_mean_size": 0.1, "mean_absolute_difference_in_changes_between_members_as_percent_of_their_mean_size": 0.9}}}, {"quantity": "the threshold at 0 K of dissociative attachment, with the electron on what remains, in eV", "methods_and_checks": ["A threshold is the least energy that an electron has to bring for the parts at rest, with no barrier or resonance calculated, and a negative one means that the step gives out energy. Single points in PySCF, in a triple-zeta basis with diffuse functions (quadruple zeta for CCSD(T)), on ωB97X-D3(BJ) structures, with a shared spin–orbit shift and, unless the value is vertical, zero-point energy. A member may never have been made. Each ion has the lowest form that any start reached. Other isomers weren't searched for, and may lie lower. Thresholds of attachment aren't checked against measurements."], "members": [{"member": "e⁻ + InH2Et → InHEt⁻ + H (X = H)", "ωB97M-V": 1.75, "PBE0-D3(BJ)": 1.65, "r²SCAN-D4": 1.65, "B2GP-PLYP-D3(BJ)": 1.65, "CCSD(T)": 1.66}, {"member": "e⁻ + InMe2Et → InMeEt⁻ + CH3 (X = Me)", "ωB97M-V": 1.47, "PBE0-D3(BJ)": 1.41, "r²SCAN-D4": 1.21, "B2GP-PLYP-D3(BJ)": 1.36, "CCSD(T)": 1.36}, {"member": "e⁻ + InEtCl2 → InEtCl⁻ + Cl (X = Cl)", "ωB97M-V": 1.89, "PBE0-D3(BJ)": 1.91, "r²SCAN-D4": 1.92, "B2GP-PLYP-D3(BJ)": 1.81, "CCSD(T)": 1.8}], "agreement": {"margin": 0.05, "all methods": {"on_each_member's_sign": {"agree": 3, "disagree": 0}, "on_each_pair's_order": {"agree": 3, "disagree": 0}}, "PBE0-D3(BJ) against ωB97M-V": {"on_each_member's_sign": {"agree": 3, "disagree": 0}, "on_each_pair's_order": {"agree": 3, "disagree": 0}, "mean_difference": -0.0467, "mean_absolute_difference_as_percent_of_the_mean_size": 3.5, "mean_absolute_difference_in_changes_between_members_as_percent_of_their_mean_size": 28.6}, "r²SCAN-D4 against ωB97M-V": {"on_each_member's_sign": {"agree": 3, "disagree": 0}, "on_each_pair's_order": {"agree": 3, "disagree": 0}, "mean_difference": -0.11, "mean_absolute_difference_as_percent_of_the_mean_size": 7.6, "mean_absolute_difference_in_changes_between_members_as_percent_of_their_mean_size": 69.0}, "B2GP-PLYP-D3(BJ) against ωB97M-V": {"on_each_member's_sign": {"agree": 3, "disagree": 0}, "on_each_pair's_order": {"agree": 3, "disagree": 0}, "mean_difference": -0.0967, "mean_absolute_difference_as_percent_of_the_mean_size": 5.7, "mean_absolute_difference_in_changes_between_members_as_percent_of_their_mean_size": 7.1}, "CCSD(T) against ωB97M-V": {"on_each_member's_sign": {"agree": 3, "disagree": 0}, "on_each_pair's_order": {"agree": 3, "disagree": 0}, "mean_difference": -0.0967, "mean_absolute_difference_as_percent_of_the_mean_size": 5.7, "mean_absolute_difference_in_changes_between_members_as_percent_of_their_mean_size": 4.8}}}]}